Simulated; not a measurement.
{"formula": "Na2ZnF5", "space_group": "Immm", "property": "orbital make-up of the electronic states", "method": {"name": "r²SCAN, with Löwdin's projections of the states", "program": "our DFT code", "known_error": "In our tests on 61 crystals, our DFT code and VASP agreed within 0.05 eV on a centre and 1 point on a share nine times in ten, but another choice of orbitals often changes a share by 10 to 60% of itself, and typically moves a centre by 0.1 eV, or by 0.3 for an early metal's d and 0.7 for a metal's p."}, "notes": ["Our DFT code projects the states on free atoms' orbitals, made orthogonal by Löwdin's method, and our own script averages over energy, so counts and shares are approximate.", "A shell's centre is the mean energy of the middle 80% of its filled states, over all its element's atoms, and its marks are the means around their 10% and 90% points. Its count includes its share of the bonds, so a formally empty shell has one too.", "What a shell has below the lowest energy that is counted, as in the 2s bands of N, O and F, is left out, so its count can be short.", "In our tests against measurement (in arXiv:1505.05245 and arXiv:2007.11150), r²SCAN put the d states of Zn and Cd 1.6 to 3.2 eV too high.", "Energies are from the Fermi level, and states are counted down to −12 eV, or −17 for Zn 3d. A shell may have gaps between its marks, so its centre is a mean and needn't be a level. Weight in a distant band can pull a mark far out, and the centre too.", "Densities of states are of both spins, and are converged to about 5%, except beside narrow peaks and in dips. Those at the Fermi level are averaged over about 0.1 eV, so beside a steep edge they take in its tail.", "The rest of the states lies in shells that aren't named, such as most elements' outer s, or in no orbital, as between the atoms. Most metals' empty p shells aren't projected on, so their neighbours' counts and shares take in part of that weight.", "The remaining notes are on the crystal's structure and ground state.", "Without a U, r²SCAN can turn an insulating oxide or halide with moments into a metal.", "r²SCAN can give a metal moments that are too large, or that the real one lacks, and can choose the wrong order."], "caution": "The crystal's structure or ground state is in some doubt; see the notes after the results.", "values": {"filled_shells": {"Zn 3d": {"electrons_per_atom": 9.7, "centre_eV": -4.7, "lower_mark_eV": -5.8, "upper_mark_eV": -1.7}, "F 2p": {"electrons_per_atom": 5.7, "centre_eV": -2.02, "lower_mark_eV": -4.4, "upper_mark_eV": -1.0}}, "states_at_the_fermi_level_per_eV_per_atom": 0.24, "mean_states_per_eV_per_atom_in_ranges_from_the_fermi_level": {"−1.5 to 0 eV": 0.88, "−0.3 to 0 eV": 0.2, "0 to 0.3 eV": 0.25, "0 to 1.5 eV": 0.083}, "shares_at_the_fermi_level_percent": {"F 2p": 72, "Zn 3d": 27, "the rest": 2}, "states_at_the_fermi_level_per_eV_per_atom_of_its_element": {"Zn 3d": 0.52, "F 2p": 0.28}}, "structure": {"cell": {"a": 3.841, "b": 5.293, "c": 10.201}, "sites": [["Na", "4i", 0, 0, 0.3227], ["Zn", "2a", 0, 0, 0], ["F", "2b", 0, 0.5, 0.5], ["F", "8l", 0, 0.2504, 0.1358]], "relaxed_in": "r²SCAN", "starting_structure": "a calculated one from the Alexandria database"}, "ground_state": {"method": "r²SCAN", "program": "our DFT code", "energy_above_hull_meV_per_atom": 19, "magnetic_order": "ferromagnetic", "kind_of_order_is_decided_in_this_method": false}, "notes_on_the_results": {"notes": ["Within 1.5 eV of the Fermi level the density of states, per eV and atom and averaged over about 0.1 eV, is highest (2.03) at −1.25 eV. It stays above half of that from −2.33 to −0.93 eV, which reaches beyond those 1.5 eV. Within 1.5 eV of the Fermi level it is lowest (0.000) at the upper end of that range.", "The remaining notes are on the crystal's structure and ground state.", "The magnetic order is undecided, since the lowest states are too close to rank with confidence."]}, "run_times": {"this_property": ["Our DFT code, r²SCAN single point with density of states (8 atoms, 10×10×10 k-mesh, 18×18×18 k-mesh for the density of states, spin-polarised): 67 s on 16 vCPUs (Intel Xeon)."]}}